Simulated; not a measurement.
{"formula": "Mg3Al14O24", "space_group": "Cm", "property": "point defect", "of": {"defect": "Si on Al's site", "site": ["Al", "2a", 0.668, 0, 0.672]}, "method": {"name": "r²SCAN supercell at one k-point, searched from several starting structures in PBEsol, corrected for its size, and set against HSE06's band edges", "program": "VASP 6.6.1, with our DFT code for the band edges and the permittivity, and pydefect 0.10.1 for the correction", "known_error": "Twenty donors' levels were 0.15 eV from measured ones on average, but the seven deeper than 0.1 eV were 0.4 off and the worst 1.4; formation energies were 0.5 eV off for Schottky and Frenkel pairs, nearly all in halides, and a like calculation of neutral oxygen vacancies was 0.8 eV off."}, "notes": ["The remaining notes are on the crystal's structure and ground state.", "The gap in r²SCAN is typically 20 to 30% too narrow, by our tests."], "caution": "Some of these results are doubtful; see the notes after them.", "structure": {"cell": {"a": 18.573, "b": 5.679, "c": 8.019, "beta": 114.62}, "sites": [["Mg", "2a", 0, 0, 0], ["Mg", "2a", 0.1724, 0, 0.4174], ["Mg", "2a", 0.5067, 0, 0.755], ["Al", "2a", 0.0913, 0, 0.7106], ["Al", "2a", 0.3333, 0, 0.3383], ["Al", "2a", 0.4166, 0, 0.0467], ["Al", "2a", 0.588, 0, 0.2076], ["Al", "2a", 0.668, 0, 0.672], ["Al", "2a", 0.752, 0, 0.3736], ["Al", "2a", 0.8396, 0, 0.0851], ["Al", "2a", 0.9195, 0, 0.5448], ["Al", "4b", 0.004, 0.2481, 0.3804], ["Al", "4b", 0.1732, 0.2453, 0.0374], ["Al", "4b", 0.3337, 0.242, 0.7231], ["O", "2a", 0.0773, 0, 0.462], ["O", "2a", 0.0963, 0, 0.953], ["O", "2a", 0.2467, 0, 0.1356], ["O", "2a", 0.2669, 0, 0.6333], ["O", "2a", 0.4134, 0, 0.8079], ["O", "2a", 0.4235, 0, 0.2989], ["O", "2a", 0.5816, 0, 0.4526], ["O", "2a", 0.5979, 0, 0.9872], ["O", "2a", 0.7517, 0, 0.1263], ["O", "2a", 0.7557, 0, 0.6238], ["O", "2a", 0.9064, 0, 0.7604], ["O", "2a", 0.9242, 0, 0.3048], ["O", "4b", 0.0005, 0.2216, 0.608], ["O", "4b", 0.0052, 0.2798, 0.151], ["O", "4b", 0.1614, 0.2519, 0.7937], ["O", "4b", 0.1711, 0.2807, 0.279], ["O", "4b", 0.3358, 0.2706, 0.4615], ["O", "4b", 0.3471, 0.2528, 0.9654]], "relaxed_in": "r²SCAN", "starting_structure": "a calculated one from the Materials Project"}, "values": {"host_band_gap_eV": 6.43, "stable_charges": null, "transition_levels": [{"charges": "+1/0", "above_valence_band_eV": null, "below_conduction_band_eV": null}, {"charges": "0/-1", "above_valence_band_eV": null, "below_conduction_band_eV": null}], "formation_energy_with_fermi_level_at_valence_band_top_eV": {"+1": -3.27, "0": null, "-1": 7.77}, "formation_energy_with_fermi_level_in_mid_gap_eV": -0.05, "growth_for_these_energies": {"favours_the_defect": "most", "chemical_potentials_from_elements_at_0_K_eV": {"Si": 0.0, "Al": -1.44}, "in_equilibrium_with": ["the phases into which the crystal would decompose, in its place", "elemental Si", "solid Al₂O₃ from the Materials Project", "solid Al₂SiO₅ from the Materials Project"]}, "unpaired_electrons": {"+1": 0, "0": 1, "-1": 0}}, "ground_state": {"method": "r²SCAN", "program": "our DFT code", "energy_above_hull_meV_per_atom": 21, "magnetic_order": "none"}, "notes_on_the_results": {"notes": ["Charges from +1 to −1 were calculated, in a supercell of 82 atoms whose images lie 9.7 Å apart. There, at one mean-value k-point, away from Γ, VASP relaxed 13 defect structures with PBEsol, and then, with r²SCAN, the best at each charge that the defect held. A relaxation stops, often at its first step in the second functional, once it is predicted to gain under 4 meV more in the first or 8 meV in the second, and that gain is counted. One that runs out of steps may have up to 50 meV left. The size correction (after Kumagai and Oba) uses a static permittivity of 8.1 to 8.6 by axis. Of three sites it is on the one that is lowest at a charge of +1, by 0.19 and 0.54 eV in PBEsol. Its other charges were started only there, and on another site its levels may differ. Of the eleven sites that Al has, only three were calculated.", "Aligned by the mean electrostatic potential, HSE06's valence-band top lies 0.92 eV below r²SCAN's, and its conduction-band bottom 0.12 eV above r²SCAN's, whose gap is 5.40 eV with the supercell's settings. Unless it is said below, a deep level stays put while those edges move, so its depth changes by that edge's shift.", "The charges' crossing (+1/−1) lies 5.52 eV above the valence-band top.", "At a charge of +1, it has 4 O at 1.64 to 1.70 Å, where Al had 4 O at 1.75 to 1.82 Å. At a charge of −1, it has 3 O at 1.69 to 1.81 Å, where Al had 4 O at 1.75 to 1.82 Å (of which 1 O is now 2.80 Å away), and lies 0.9 Å off the site. At a charge of 0 the defect has the localised electron. 31% of its orbital is on one Si, with 42% in all on three O nearby. The Si's 4 bonds to O, of 1.64 to 1.70 Å, lengthen by between 0.05 and 0.19 Å. The Si moves 0.29 Å relative to those neighbours.", "These energies put the crystal 21 meV per atom above its competing phases of other formulas, which is within the functional's error, so it is taken as level with them, which narrows the chemical potentials' range or fixes them.", "The following capture's numbers are only for information, and aren't settled, since the energy of one of its two charges isn't. At a charge of 0 the defect can capture a hole from the valence-band top, which frees 5.33 eV. The atoms then move, by 2.5 amu^½ Å in mass-weighted distance, and give 2.68 eV to phonons, so the emission peaks at 2.65 eV. Of that relaxation, 0.48 eV is the correction for the cell's size, mostly for the ions' polarisation beyond it. The motion and its forces are only those within the cell. By the forces that set off that motion, the phonons' mean energy is 75 meV, and so the Huang–Rhys factor is 36. That makes the band 1.05 eV wide at half its height in the cold, and 1.11 eV at 300 K. The two states' parabolas cross 0.65 eV up, which is the classical barrier to capture without light. Any error in HSE06's gap passes into these energies.", "At a charge of 0 the electron is loosely trapped. In our tests such ones came out up to 1.1 eV deeper than in HSE06, so that charge's energy and levels aren't settled.", "These numbers aren't settled, and are only for information. The charges that came out stable are +1, 0 and −1. With the Fermi level at the valence-band top, the formation energy came out at 2.06 eV at a charge of 0. A localised carrier's energy is from an orbital of the distorted cell without it, and moves with its band edge from r²SCAN to HSE06. Counted from the valence-band top, the runs put the level (+1/0) at 5.33 eV and the level (0/−1) at 5.71 eV.", "O₂ is taken as no richer than at 1000 K and 1 bar, and all else is at 0 K. With the Fermi level less than 3.27 eV above the valence-band top its energy is below zero, so it would form until it had pushed the Fermi level back.", "Only the nearest neighbours are listed, so longer bonds may be left out. HSE06 often makes so wide a gap too narrow, by a few tenths of an eV or, in the widest, by over 2 eV, so levels may lie further from one edge or both than is given, and one just inside the true gap may be missed. The edges' error also passes into the formation energies of charged states, and of those with a shallow or localised carrier."]}, "run_times": {"this_property": ["Our DFT code, r²SCAN single point (41 atoms, 24 k-points): 41 s on 4 vCPUs (Intel Xeon).", "Our DFT code, HSE06 single point (41 atoms, 16 k-points): 83 s on 16 vCPUs (AMD EPYC).", "Our DFT code, r²SCAN single point with band energies (41 atoms, 48 k-points, bands at 4 k-points): 14 s on 16 vCPUs (AMD EPYC).", "Our DFT code, r²SCAN DFPT Γ-point phonons, permittivity and Born charges with their ground state (41 atoms, 24 k-points, further k-points of its own for the field's response): 1.9 min on 16 vCPUs (AMD EPYC).", "pydefect, finite-size charge corrections, 20 runs: 2 to 3 s each on 4 vCPUs (AMD EPYC), summing to 45 s.", "Its runs, timed or not, include those on the perfect crystal, and any on an element, but not those behind its hull of competing phases."]}}